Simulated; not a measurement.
{"formula": "Na5VO4F2", "space_group": "Amm2", "property": "relaxed structure and formation energy", "method": {"name": "r²SCAN", "program": "dft", "known_error": "On oxides and halides in our tests, it missed measured formation enthalpies by 0.07 eV per atom and volumes by 1% on average. Its competing phases and elements may have used any of our builds. Put on one zero, their energies agreed within 0.13 meV per atom in nine of ten, but about one magnetic run in fifty ended in another state."}, "notes": ["A learned potential took the relaxation's first steps, and DFT finished it. No distortion of lower symmetry was looked for, except any that an order of spins or orbitals brings, so the crystal may be unstable against one.", "The hull is built from a list of measured and predicted phases of these elements, in the same method. Most of those were relaxed by a learned potential and then loosely by DFT, which in a few left the potential's cell as it was.", "In our tests the cohesive energies of 22 transition metals missed by 0.4 eV per atom on average, and a compound carries its elements' errors in proportion.", "A label such as Na1 counts that element's sites, in the structure's order.", "The formation energy is relative to bcc Na, bcc V, O₂ molecules and F₂ molecules.", "Our list of phases has no other structure of this formula, so none was compared.", "In a chromate or an alkali metal's vanadate, the gap in r²SCAN can be too wide, as four were by 15 to 23% in our tests."], "structure": {"cell": {"a": 6.581, "b": 9.072, "c": 5.454}, "sites": [["Na", "2a", 0, 0, 0], ["Na", "8f", 0.2538, 0.1882, 0.498], ["V", "2b", 0.5, 0, 0.0177], ["O", "4c", 0.2904, 0, 0.2047], ["O", "4e", 0.5, 0.1528, 0.8313], ["F", "4d", 0, 0.1963, 0.7677]], "relaxed_in": "r²SCAN", "before_relaxation": {"source": "a calculated one from the Alexandria database", "space_group": "Amm2", "cell": {"a": 6.678, "b": 9.305, "c": 5.547}, "sites": [["Na", "2a", 0, 0, 0], ["Na", "8f", 0.2535, 0.1872, 0.4969], ["V", "2b", 0.5, 0, 0.022], ["O", "4c", 0.2894, 0, 0.2088], ["O", "4e", 0.5, 0.1522, 0.8349], ["F", "4d", 0, 0.194, 0.7667]]}}, "values": {"formation_energy_eV_per_atom": -2.521, "energy_above_hull_meV_per_atom": 25, "cohesive_energy_eV_per_atom": 4.45, "band_gap_eV": 4.34, "gap_is_direct": true, "least_direct_gap_eV": 4.34, "density_g_per_cm3": 2.73, "volume_Å3_per_atom": 13.57, "magnetic_order": "none", "dimensions_of_bonding": 3, "is_polar": true, "nearest_neighbours_Å": {"V–O": 1.72, "Na–F": 2.19}, "neighbours": {"Na1": "2 F at 2.19 Å and 2 O at 2.21 Å [NaF₂O₂ tetrahedron, angles 107 to 119°]", "Na2": "2 F at 2.23 and 2.34 Å and 3 O (2 at 2.35 and 1 at 2.46 Å) [1 more O at 3.05 Å]", "V": "4 O at 1.72 Å [VO₄ tetrahedron]", "O1": "1 V at 1.72 Å and 3 Na (1 at 2.21 and 2 at 2.35 Å)", "O2": "1 V at 1.72 Å and 4 Na (2 at 2.35 and 2 at 2.46 Å)", "F": "5 Na (1 at 2.19, 2 at 2.23 and 2 at 2.34 Å)"}, "shortest_distances_of_other_pairs_Å": {"Na–Na": 2.95, "Na–V": 3.26}, "lowest_mixture_of_other_formulas": [{"formula": "Na3VO4", "space_group": "Pmn2_1", "share_of_atoms": 0.667, "formation_energy_eV_per_atom": -2.343, "structure_is_from": "the Materials Project"}, {"formula": "NaF", "space_group": "Fm-3m", "share_of_atoms": 0.333, "formation_energy_eV_per_atom": -2.951, "structure_is_from": "the Materials Project"}], "energy_above_that_mixture_meV_per_atom": 25}, "notes_on_the_results": {"notes": ["Through its 2 O and 2 F, Na1 shares corners with 12 Na (Na–F/O–Na 93 to 111°) and 2 V. Through its 3 O and 2 F, Na2 shares edges with 4 Na, and corners with 8 Na (Na–F/O–Na 93 to 155°) and 3 V. Through its 4 O, V shares corners with 14 Na.", "No moments survive from a start with parallel spins.", "The band gap is direct, at the zone-boundary point k = (0.5, 1, 0). Here k is in the reciprocal axes of the conventional cell."]}, "run_times": {"relaxation_and_ground_state": ["The learned potential PET-OMat, first guess at the structure, which DFT may not use (12 atoms): 7 s on 4 vCPUs (AMD EPYC).", "r²SCAN single point, 2 runs (12 atoms): 21 s (240 k-points) and 23 s (60 k-points, spin-polarised) on 4 vCPUs (Intel Xeon).", "r²SCAN relaxation (12 atoms, 60 k-points, 6 steps): 18 s on 4 vCPUs (Intel Xeon).", "r²SCAN single point with band energies, 2 runs (12 atoms, 60 k-points): 12 s (bands at 17 k-points) and 24 s (bands at 91 k-points) on 4 vCPUs (Intel Xeon).", "Together these used 7.0 vCPU-minutes."]}}